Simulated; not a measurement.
{"formula": "Ti8CN4", "space_group": "P-4m2", "property": "optical response and colour of a metal", "method": {"name": "r²SCAN", "program": "dft", "known_error": "In our tests on 21 metals, its reflectance near 633 nm missed the measured one by 4 percentage points in the median, but by 19 to 28 in copper, TiN and AuAl₂, and in an earlier test by 38 in VN."}, "notes": ["The spectrum is that of independent particles, without local fields or spin–orbit coupling. The free electrons' damping isn't calculated, but taken as 0.1 eV. The transitions between bands are smeared by 0.1 eV, and their lifetimes, which would smooth peaks and dips, are left out.", "A reflectance is a flat surface's at normal incidence, and the colour is that of its mirror reflection in daylight. They and ε are means over polarisations. The film is free-standing and has that mean ε, and the sunlight is AM1.5G. The sphere is far smaller than the wavelength, and a value for a range is a mean over photon energy.", "The lowest plasmon is taken as the first energy at which ε₁ rises through zero with an ε₂ under 2, or under 5 if that zero is sharp. The strongest peak of energy loss can lie far higher. Over 8 eV ε₁ often grazes zero, so the plasmon can be many eV wide, and another zero could have counted. Its energy hasn't been tested against measurement."], "caution": "The crystal's structure or ground state is in some doubt; see the notes after the results.", "structure": {"cell": {"a": 4.198, "c": 8.62}, "sites": [["Ti", "2e", 0, 0, 0.2569], ["Ti", "2f", 0.5, 0.5, 0.24], ["Ti", "2g", 0, 0.5, 0.0172], ["Ti", "2g", 0, 0.5, 0.4849], ["C", "1a", 0, 0, 0], ["N", "1b", 0.5, 0.5, 0], ["N", "1d", 0, 0, 0.5], ["N", "2g", 0, 0.5, 0.2493]], "relaxed_in": "r²SCAN", "starting_structure": "a calculated one, made by putting other elements into a structure from the Materials Project or the Crystallography Open Database and relaxing it with the learned potential PET-OMat"}, "values": {"unscreened_plasma_energy_of_free_electrons_eV": 2.8, "least_unscreened_plasma_energy_over_polarisations_eV": 2.67, "polarisation_of_plasmon_and_onset": "along c", "lowest_plasmon_eV": 15.29, "interband_onset_eV": null, "reflectance_percent": {"450 nm": 50, "550 nm": 51, "633 nm": 55, "650 nm": 56}, "permittivity_at_633_nm": {"ε1": -2.3, "ε2": 19}, "interband_ε2": {"0.5 eV": 59, "0.75 eV": 43, "1 eV": 38, "1.25 eV": 34, "1.5 eV": 26, "2 eV": 18, "3 eV": 12, "5 eV": 8.6}, "plasmonic_quality_−ε1/ε2_at_633_nm": 0.12, "colour_CIELAB": {"L*": 77, "a*": 2, "b*": 1, "C*": 2}, "sunlight_absorbed_by_an_opaque_piece_percent": 43, "daylight_through_a_10_nm_film_percent": 27, "width_of_hyperbolic_range_eV": 0.0, "absorption_of_a_small_sphere_in_water_um2_per_um3": {"400 to 700 nm": 17, "700 to 1350 nm": 4.9}, "mean_interband_ε2_from_800_to_2500_nm": 39}, "ground_state": {"method": "r²SCAN", "program": "dft", "energy_above_hull_meV_per_atom": 55, "magnetic_order": "none"}, "notes_on_the_results": {"notes": ["The free electrons' plasma energy is 2.80 eV (2.7 across c and 3.0 along c). The plasmon is given for light polarised along c, where the crystal conducts best. That polarisation's ε₁ first rises through zero at 0.99 eV, but with an ε₂ of 41 that is too damped to count as a plasmon. The lowest zero that is sharp, or has little loss, is the plasmon at 15.29 eV.", "For light polarised along c, the ε₂ of the transitions between bands is already over 1 at 0.3 eV, the lowest energy that is looked at, so no onset is given. A clear window, in which it stays under 1 just above the plasmon, is looked for only where the plasmon lies under 5 eV.", "At 633 nm, by axis, ε is 0.47 + 18i across c and −7.8 + 20i along c. Depending on the polarisation, it reflects 52% across c and 62% along c, a contrast of 11 points by the unrounded values.", "The absorption of a small sphere of it in water has no strong, clear peak between 0.5 and 5 eV, but rises to 53 μm² per μm³ by 5 eV. The sphere's plasmon needs ε₁ near −3.5 and a small ε₂.", "From 1.48 eV to 2.65 eV, ε₁ is negative for one polarisation and positive for another, and that is the widest of several such stretches. But to count as hyperbolic it has to be larger in size than ε₂ in both, and no such range is 0.05 eV wide. Within that stretch it comes nearest at 2.40 eV, where ε is 2.8 + 17i across c and −4.4 + 13i along c.", "The remaining notes are on the crystal's structure and ground state.", "Another structure of this formula, one from Alexandria in space group R-3m, lies 24 meV per atom below the crystal."]}, "run_times": {"this_property": ["r²SCAN single point with independent-particle optics (13 atoms, 384 k-points, 90 empty bands, k·p interpolation between the k-points): 33 min on 4 vCPUs (AMD EPYC)."]}}